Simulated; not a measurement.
{"material": "amorphous SiO₂/largely crystalline HfO₂ with an oxide layer of 75% Lu and 25% Zr", "family": "dipole layers between amorphous silica and largely crystalline hafnia", "design": {"dopant": "Lu", "codopant": "Zr", "share": 25}, "added_cations_1e14_per_cm2": {"Lu": 5.44, "Zr": 1.81}, "method": "Learned potentials made this structure. NEP89 quenched the two films, and PET-MAD relaxed them, and then, with every mass set to 25 u, melted the middle of the stack at 5000 K, held it at 3200 K for 4.5 ps, cooled it to 1400 K in 9 ps and then to 100 K, and relaxed it. r²SCAN at 500 eV (PAW, Γ point, dipole correction) then relaxed it for up to 12 steps, towards 0.12 eV/Å. Atoms tagged 0 stayed where the potentials put them, and those tagged 2 moved as one body. The undoped stacks' and crystalline oxides' values were calculated beforehand in the DFT code, with the same PAW files. A threshold shift is the vacuum step of a blank, which is the same stack with a layer of HfO₂, less this stack's.", "check_against_measurements": "This method missed its check: for six elements, differences between mean shifts were 0.32 V off, where 0.25 was allowed and predicting no change gives 0.44. That supports a large change's direction, and not its size. The other quantities are unchecked. No measured shift was compared for Lu. No measured shift was compared for Zr.", "limits": "There is no silicon channel, gate metal or fixed charge, and the layer was put at the interface by hand. The potentials have no explicit long-range electrostatics. PET-MAD's energies favour large dipoles more than r²SCAN's do, so it probably exaggerates differences between layers. The slab's free faces can set its gap. The melt's height is fixed by an assumed volume for each oxide, which the added thickness mostly repeats.", "note": "This is one small glass. Its step scatters from glass to glass by 0.6 to 1.2 V, depending on the layer, so only the mean of many is a prediction. A state's shares are as the DFT code divides it among the atoms, and another division would give other shares.", "zero_of_the_shifts": "The blank only adds HfO₂ to HfO₂, which should shift nothing, yet its vacuum step lies 0.26 ± 0.05 V from that of the stack with no layer, for an unknown cause. So the zero of these shifts is unsure by about that much, and those from the blank were mostly more negative than the measured ones. This layer's mean shift is negative from the blank and positive from the stack with no layer, so the calculation doesn't show which way it moves a threshold.", "threshold_shift_of_all_cells_V": {"mean": -0.255, "standard_error": 0.071, "cells": 127, "mean_from_the_stack_with_no_layer": 0.009}, "r2SCAN": {"vacuum_step_hafnia_less_silica_eV": -2.436, "slab_gap_eV": 3.396, "highest_filled_state_shares": {"Si": 0.03, "O": 0.92, "Hf": 0.0, "Lu": 0.05, "Zr": 0.0}, "lowest_empty_state_shares": {"Si": 0.0, "O": 0.39, "Hf": 0.61, "Lu": 0.0, "Zr": 0.0}, "threshold_shift_V": 1.584, "largest_force_left_eV_per_angstrom": 0.068, "dopants": {"Lu": {"effective_coordination_number": 4.47, "oxygen_bond_angstrom": 2.164, "share_of_its_oxygens_on_Si": 0.39, "share_of_its_oxygens_on_Hf": 0.65}, "Zr": {"effective_coordination_number": 5.6, "oxygen_bond_angstrom": 2.1, "share_of_its_oxygens_on_Si": 0.0, "share_of_its_oxygens_on_Hf": 0.91}}, "Si_O_Si_bridges": 41, "oxygens_on_one_Si": 14, "O_O_bonds": 0}, "structure_from_the_learned_potentials": {"cell_angstrom": [10.5, 10.5, 29.0], "elements": "Si O Si O O O O O O Si O O O O Si Si O Si O Si O O O O Si O Si Si O O Si O O Si Si Si O O O Si O Si O O O Si Si Si Si O O O O O O O O O O O Si Si O O Si O O Si O O O O O O O Hf Hf O O Hf O O O Hf O O Hf O Hf O O Hf O Hf O O Hf Hf O O Hf O O Hf O O O O Hf Hf Hf O O O O O Hf O Hf O O O O O O O O Hf Hf O O O Hf Hf Hf O O O O O O Hf Hf O Lu O Lu O Zr O O O O O Lu Lu O O O Lu O Zr O Lu O", "tags": "000101000011010100011110011110011111011001010010000110010001110111100011112121111121212121212111112212112121222211122122222112111221221212221222111111111111111111111", "positions_angstrom": [[9.522, 5.212, 6.416], [1.116, 10.161, 7.627], [8.882, 2.516, 6.41], [1.039, 2.813, 14.223], [2.77, 6.05, 5.584], [3.324, 9.686, 13.876], [8.828, 3.955, 5.633], [6.67, 3.954, 8.983], [2.35, 8.626, 5.702], [1.227, 9.735, 6.037], [8.151, 9.78, 12.978], [10.344, 7.259, 13.698], [7.623, 1.512, 6.143], [4.088, 8.32, 10.004], [9.323, 7.994, 6.356], [3.477, 4.539, 9.11], [2.025, 3.406, 5.322], [4.542, 7.228, 8.867], [2.175, 1.933, 7.372], [2.641, 9.088, 10.135], [8.732, 1.355, 10.368], [0.609, 1.793, 9.383], [8.818, 10.018, 16.038], [5.944, 7.46, 8.048], [6.15, 8.318, 6.668], [5.801, 0.539, 12.894], [10.106, 6.383, 12.237], [10.337, 8.079, 9.458], [2.675, 0.121, 9.557], [8.635, 5.38, 7.784], [1.447, 2.0, 5.915], [7.034, 9.905, 10.664], [5.989, 2.402, 10.958], [2.006, 10.062, 13.02], [9.926, 2.44, 10.326], [1.398, 2.489, 12.703], [1.71, 0.561, 5.194], [4.172, 3.119, 9.359], [5.902, 8.416, 12.643], [3.375, 7.465, 6.152], [9.518, 6.581, 5.574], [5.157, 4.51, 14.985], [7.717, 8.217, 6.249], [4.551, 5.727, 9.396], [3.365, 7.484, 7.778], [2.111, 4.739, 6.298], [2.353, 5.002, 11.692], [8.258, 4.146, 8.759], [6.875, 0.624, 7.309], [3.033, 4.495, 7.593], [9.944, 7.774, 7.862], [5.173, 9.593, 16.126], [0.09, 2.59, 11.788], [5.924, 9.937, 6.761], [8.842, 2.826, 8.008], [9.607, 9.441, 9.922], [4.935, 7.755, 5.697], [0.576, 4.932, 6.796], [10.242, 9.147, 5.668], [1.448, 8.237, 9.481], [8.312, 10.401, 9.8], [5.738, 2.687, 9.428], [5.98, 1.523, 8.301], [10.039, 7.082, 10.734], [6.649, 9.806, 12.3], [9.255, 3.929, 10.054], [8.741, 5.614, 12.478], [1.67, 0.915, 8.525], [10.326, 1.927, 6.038], [8.086, 10.448, 8.154], [2.359, 9.047, 11.75], [0.92, 5.429, 12.28], [2.567, 0.921, 15.807], [6.788, 1.06, 18.045], [1.53, 4.493, 23.801], [8.497, 10.432, 17.877], [8.535, 5.938, 22.271], [2.644, 3.449, 12.183], [8.514, 1.254, 20.063], [10.445, 7.44, 19.661], [1.398, 0.844, 20.13], [1.592, 3.362, 19.981], [6.778, 2.102, 21.795], [10.371, 2.219, 19.701], [1.523, 2.05, 23.738], [1.684, 8.599, 19.635], [3.278, 3.346, 23.377], [9.778, 9.165, 18.893], [6.78, 3.352, 23.382], [10.471, 6.387, 17.906], [5.033, 9.744, 23.798], [1.229, 10.066, 18.315], [10.276, 7.345, 21.78], [9.279, 9.071, 14.321], [4.806, 3.287, 19.544], [3.108, 0.392, 18.313], [3.158, 2.037, 19.568], [5.22, 4.834, 18.383], [6.783, 10.072, 21.984], [8.536, 9.75, 23.796], [6.634, 2.193, 19.675], [3.283, 4.816, 21.986], [7.093, 8.887, 18.221], [6.682, 7.493, 19.685], [10.279, 10.072, 21.974], [8.565, 5.001, 16.037], [3.278, 2.095, 21.79], [9.999, 3.848, 18.579], [5.033, 0.687, 22.276], [10.283, 8.599, 23.364], [1.53, 0.684, 22.263], [10.271, 2.099, 21.784], [6.636, 6.364, 17.913], [1.518, 6.122, 20.098], [8.559, 6.499, 19.962], [8.531, 2.057, 23.747], [5.033, 5.935, 22.274], [5.449, 6.149, 14.823], [3.284, 8.598, 23.368], [6.793, 7.35, 21.789], [3.286, 7.344, 21.785], [3.285, 10.068, 21.977], [5.027, 4.496, 23.806], [1.502, 4.812, 16.3], [2.929, 7.502, 15.064], [1.532, 7.302, 23.733], [5.026, 0.916, 20.142], [2.346, 2.877, 15.719], [3.174, 9.456, 15.89], [8.542, 7.306, 23.746], [6.782, 4.823, 21.992], [7.195, 3.954, 18.861], [8.53, 0.691, 22.269], [1.532, 5.93, 22.267], [3.391, 7.435, 19.53], [5.026, 2.053, 23.751], [3.372, 5.726, 18.322], [5.038, 7.303, 23.744], [8.532, 4.501, 23.802], [10.281, 4.817, 21.982], [5.177, 6.114, 20.111], [6.788, 8.6, 23.374], [10.278, 3.346, 23.373], [1.534, 9.744, 23.788], [5.106, 10.04, 18.349], [7.933, 7.625, 14.999], [4.064, 7.664, 13.169], [0.602, 9.83, 13.739], [1.523, 4.732, 18.384], [2.655, 3.027, 17.783], [3.763, 8.33, 17.779], [10.311, 1.051, 18.018], [1.271, 8.879, 16.692], [3.829, 3.634, 14.593], [1.089, 6.826, 15.66], [6.256, 7.802, 16.199], [5.05, 8.629, 19.98], [2.221, 4.842, 10.073], [3.529, 5.936, 12.183], [7.707, 5.593, 14.201], [2.185, 1.076, 12.497], [8.607, 5.185, 17.905], [6.236, 3.885, 13.929], [5.062, 2.404, 12.742], [5.357, 4.186, 16.549]]}, "structure_after_r2SCAN": {"cell_angstrom": [10.5, 10.5, 29.0], "elements": "Si O Si O O O O O O Si O O O O Si Si O Si O Si O O O O Si O Si Si O O Si O O Si Si Si O O O Si O Si O O O Si Si Si Si O O O O O O O O O O O Si Si O O Si O O Si O O O O O O O Hf Hf O O Hf O O O Hf O O Hf O Hf O O Hf O Hf O O Hf Hf O O Hf O O Hf O O O O Hf Hf Hf O O O O O Hf O Hf O O O O O O O O Hf Hf O O O Hf Hf Hf O O O O O O Hf Hf O Lu O Lu O Zr O O O O O Lu Lu O O O Lu O Zr O Lu O", "tags": "000101000011010100011110011110011111011001010010000110010001110111100011112121111121212121212111112212112121222211122122222112111221221212221222111111111111111111111", "positions_angstrom": [[9.522, 5.212, 6.416], [1.116, 10.161, 7.627], [8.882, 2.516, 6.41], [1.079, 2.68, 14.192], [2.77, 6.05, 5.584], [3.379, 9.536, 13.791], [8.828, 3.955, 5.633], [6.67, 3.954, 8.983], [2.35, 8.626, 5.702], [1.227, 9.735, 6.037], [8.21, 9.703, 12.915], [10.438, 7.216, 13.619], [7.623, 1.512, 6.143], [4.109, 8.327, 10.002], [9.323, 7.994, 6.356], [3.492, 4.534, 9.099], [2.025, 3.406, 5.322], [4.542, 7.228, 8.867], [2.175, 1.933, 7.372], [2.65, 9.082, 10.091], [8.724, 1.319, 10.371], [0.597, 1.78, 9.371], [8.909, 9.877, 15.968], [5.944, 7.46, 8.048], [6.15, 8.318, 6.668], [5.826, 0.379, 12.831], [10.191, 6.339, 12.178], [10.374, 8.071, 9.432], [2.693, 0.126, 9.547], [8.635, 5.38, 7.784], [1.447, 2.0, 5.915], [7.06, 9.808, 10.612], [6.015, 2.341, 10.934], [2.056, 9.983, 12.97], [9.913, 2.408, 10.318], [1.43, 2.393, 12.661], [1.71, 0.561, 5.194], [4.184, 3.118, 9.372], [6.015, 8.254, 12.587], [3.375, 7.465, 6.152], [9.518, 6.581, 5.574], [5.246, 4.36, 14.909], [7.717, 8.217, 6.249], [4.554, 5.727, 9.396], [3.365, 7.484, 7.778], [2.111, 4.739, 6.298], [2.399, 4.92, 11.663], [8.258, 4.146, 8.759], [6.875, 0.624, 7.309], [3.033, 4.495, 7.593], [9.944, 7.774, 7.862], [5.254, 9.413, 16.045], [0.106, 2.508, 11.779], [5.924, 9.937, 6.761], [8.842, 2.826, 8.008], [9.646, 9.424, 9.921], [4.935, 7.755, 5.697], [0.576, 4.932, 6.796], [10.242, 9.147, 5.668], [1.482, 8.228, 9.408], [8.338, 10.364, 9.782], [5.748, 2.681, 9.419], [5.98, 1.523, 8.301], [10.126, 7.047, 10.696], [6.709, 9.672, 12.237], [9.251, 3.901, 10.059], [8.828, 5.56, 12.394], [1.67, 0.915, 8.525], [10.326, 1.927, 6.038], [8.086, 10.448, 8.154], [2.308, 8.994, 11.684], [0.993, 5.376, 12.285], [2.673, 0.783, 15.711], [6.904, 0.885, 17.955], [1.654, 4.328, 23.701], [8.618, 10.272, 17.802], [8.66, 5.773, 22.17], [2.654, 3.368, 12.141], [8.638, 1.076, 19.972], [10.556, 7.27, 19.566], [1.519, 0.678, 20.044], [1.711, 3.193, 19.885], [6.903, 1.937, 21.695], [10.494, 2.049, 19.596], [1.648, 1.885, 23.638], [1.791, 8.419, 19.57], [3.403, 3.18, 23.277], [9.894, 8.999, 18.826], [6.904, 3.187, 23.281], [10.574, 6.232, 17.812], [5.158, 9.579, 23.697], [1.354, 9.884, 18.247], [10.401, 7.18, 21.68], [9.352, 8.982, 14.232], [4.933, 3.111, 19.444], [3.222, 0.242, 18.221], [3.28, 1.878, 19.462], [5.335, 4.658, 18.286], [6.908, 9.907, 21.884], [8.66, 9.585, 23.695], [6.756, 2.022, 19.571], [3.408, 4.651, 21.885], [7.221, 8.71, 18.128], [6.803, 7.312, 19.584], [10.404, 9.906, 21.874], [8.682, 4.852, 15.941], [3.402, 1.93, 21.689], [10.124, 3.68, 18.479], [5.158, 0.522, 22.175], [10.408, 8.434, 23.263], [1.655, 0.519, 22.162], [10.396, 1.934, 21.683], [6.749, 6.188, 17.813], [1.629, 5.945, 20.006], [8.675, 6.311, 19.876], [8.656, 1.892, 23.647], [5.158, 5.77, 22.174], [5.532, 6.0, 14.762], [3.409, 8.432, 23.267], [6.918, 7.185, 21.688], [3.411, 7.179, 21.685], [3.41, 9.903, 21.877], [5.152, 4.331, 23.705], [1.6, 4.662, 16.228], [3.004, 7.35, 14.998], [1.657, 7.137, 23.633], [5.154, 0.743, 20.048], [2.417, 2.733, 15.646], [3.254, 9.313, 15.799], [8.667, 7.141, 23.646], [6.907, 4.658, 21.892], [7.314, 3.78, 18.76], [8.655, 0.526, 22.169], [1.657, 5.765, 22.166], [3.505, 7.263, 19.433], [5.15, 1.888, 23.651], [3.497, 5.561, 18.237], [5.163, 7.138, 23.644], [8.657, 4.336, 23.702], [10.406, 4.652, 21.881], [5.308, 5.932, 20.019], [6.913, 8.435, 23.273], [10.403, 3.181, 23.273], [1.658, 9.579, 23.688], [5.222, 9.872, 18.261], [8.047, 7.479, 14.895], [4.161, 7.523, 13.121], [0.658, 9.796, 13.71], [1.642, 4.571, 18.297], [2.787, 2.878, 17.695], [3.81, 8.192, 17.716], [10.445, 0.878, 17.931], [1.351, 8.735, 16.608], [3.894, 3.514, 14.536], [1.152, 6.681, 15.567], [6.396, 7.654, 16.115], [5.177, 8.447, 19.881], [2.223, 4.812, 10.052], [3.616, 5.806, 12.143], [7.785, 5.435, 14.1], [2.278, 1.007, 12.477], [8.727, 5.01, 17.809], [6.313, 3.737, 13.849], [5.068, 2.243, 12.695], [5.48, 4.002, 16.46]]}, "run_times": ["melt and quench of 2 cells with the learned potential PET-MAD, 64 runs (165 atoms): 2,137 to 4,841 s each on 4 vCPUs (AMD EPYC, Intel Xeon).", "r²SCAN relaxation, 127 runs (165 atoms): 140 to 736 s each on 16 vCPUs (AMD EPYC, Intel Xeon).", "HSE06 single point, 4 runs (165 atoms): 404 to 910 s each on 16 vCPUs (AMD EPYC, Intel Xeon)."]}